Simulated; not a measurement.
{"formula": "La3GdO4Cl4", "space_group": "Pmm2", "property": "refractive index and optical absorption", "method": {"name": "r²SCAN by independent particles, moved to HSE06's gap, without excitons, local fields, phonons or spin–orbit coupling", "program": "dft", "known_error": "We have no test on magnets, and in our tests on 54 other crystals with direct gaps over 1.2 eV, it missed the refractive index measured below the gap by 3% on average."}, "notes": ["In a magnet one shift for all transitions is crude, and those within an ion's own shell, which colour many such crystals, are missing. r²SCAN misplaces the f levels of La and Gd, so the transitions from or to them are unreliable.", "The remaining notes are on the crystal's structure and ground state.", "The gap in r²SCAN is typically 20 to 30% too narrow, by our tests.", "r²SCAN can choose the wrong magnetic order, or give one to a crystal that really has none."], "caution": "The crystal's structure or ground state is in some doubt; see the notes after the results.", "values": {"refractive_index_at_long_wavelengths": 1.96, "electronic_permittivity": 3.86, "refractive_index_at_589_nm": 2.0, "refractive_index_at_589_nm_by_polarisation": {"along a": 2.01, "along b": 2.01, "along c": 1.97}, "birefringence_at_long_wavelengths": 0.032, "birefringence_at_589_nm": 0.034, "abbe_number": 45, "onset_of_direct_absorption_at_1_per_μm_eV": 5.93, "onset_above_band_gap_eV": 0.18, "onset_of_direct_absorption_at_10_per_μm_eV": 6.82, "direct_absorption_at_589_nm_per_μm": 0, "efficiency_of_an_ideal_solar_cell_0.5_μm_thick_by_direct_absorption_percent": 0.0}, "structure": {"cell": {"a": 4.074, "b": 8.146, "c": 6.911}, "sites": [["La", "1a", 0, 0, 0], ["La", "2h", 0.5, 0.2521, 0.3539], ["Gd", "1b", 0, 0.5, 0.0157], ["O", "1c", 0.5, 0, 0.1777], ["O", "1d", 0.5, 0.5, 0.1731], ["O", "2g", 0, 0.256, 0.1757], ["Cl", "1a", 0, 0, 0.5461], ["Cl", "1b", 0, 0.5, 0.553], ["Cl", "2h", 0.5, 0.2553, 0.8123]], "relaxed_in": "r²SCAN", "starting_structure": "a calculated one from the Materials Project"}, "ground_state": {"method": "r²SCAN", "program": "dft", "energy_above_hull_meV_per_atom": 7, "magnetic_order": "antiferromagnetic", "kind_of_order_is_decided_in_this_method": false}, "notes_on_the_results": {"notes": ["Every transition is moved up by 1.21 eV, which makes the least direct gap 5.76 eV, as in HSE06. That is also its band gap, to within 0.02 eV.", "The transition across r²SCAN's least direct gap is forbidden or nearly so: its Kane energy 2|p|²/m is under 0.01 eV. The first transition at that point whose mean Kane energy is 1 eV or more lies 1.47 eV higher.", "The polarisations' onsets lie close together: their spread, from where one reaches 1 per μm to where all do, is 0.05 eV.", "Up to 13 eV, the mean ε₂, smoothed by 0.1 eV, has a peak of 7.0 at 10.1 eV.", "The onsets share the error of HSE06's gap. In our tests on crystals other than halides to which it gave 4 to 6 eV, HSE06 missed 14 measured band gaps by 0.4 eV on average, nearly always too narrow, and 28 edges of absorption by as much, either way.", "The remaining notes are on the crystal's structure and ground state.", "The magnetic order is undecided, since the lowest states are too close to rank with confidence.", "The gap depends on the order: in r²SCAN and on the same k-points, another state, with a net moment of 7.0 μB per formula unit, has a gap that is 0.11 eV narrower."]}, "run_times": {"this_property": ["HSE06 single point with band energies (24 atoms, 3×3×3 k-mesh, bands at 10 k-points, spin-polarised): 2.3 min on 16 vCPUs (AMD EPYC).", "r²SCAN single point with independent-particle optics (24 atoms, 96 k-points, 48-point k-mesh for the optics, 289 bands, k·p interpolation between the k-points, spin-polarised): 78 s on 16 vCPUs (AMD EPYC).", "r²SCAN single point with independent-particle optics (24 atoms, 96 k-points, 1 k-point for the optics, 149 empty bands, spin-polarised): 2.4 min on 16 vCPUs (Intel Xeon).", "Together these used 95 vCPU-minutes."]}}